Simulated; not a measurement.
{"formula": "EuPaIr2", "space_group": "Pmmn", "property": "Mössbauer parameters", "of": {"nucleus": "151Eu"}, "method": {"name": "r²SCAN", "program": "dft", "known_error": "In our tests its isomer shifts missed 26 measured ones by 1.3 mm/s on average, of a range of 14."}, "notes": ["The parameters are for atoms at rest. Velocities are for the γ ray of 21.54 keV. The coupling is eQVzz, for the ground level's tabulated quadrupole moment Q of +903 mb (Stone, IAEA, INDC(NDS)-0833, 2021).", "The isomer shift is against EuF₃, from the density at the nucleus by a straight line that is fitted to the measured shifts of 26 sites. It spreads the shifts of Eu(II) about half as widely again as they are measured. For Eu(III) it has held only in oxides and a fluoride. Beside Cl and Br, r²SCAN left that ion partly divalent, and its shift 4 mm/s too low. We haven't compared this nucleus's calculated couplings with measured ones.", "Spin–orbit coupling is left out, which can move the gradients at and beside Eu, Pa and Ir. In our tests it moved some heavy elements' by next to nothing, and Bi's in Bi₂Se₃ by over half.", "The gradients are those of the magnetic state, whose order, uneven filling of the orbitals or slight distortion can give a site a gradient or an asymmetry that the structure's symmetry forbids.", "In a metal, Eu that is really trivalent or of intermediate valence can come out too nearly divalent, with a shift that is several mm/s too low.", "The remaining notes are on the crystal's structure and ground state.", "Few compounds of Pa have been made, so a missing competing phase is likelier than usual.", "r²SCAN puts Eu's filled 4f levels too high, which narrows the gap of a compound of divalent Eu or closes it, and its volume can be 5% too small. It also binds trivalent Eu too weakly, by about 0.6 eV for each Eu atom beyond its usual error, in our test against measurement.", "DFT can miss strong correlation in the 5f bands of protactinium, so the real states at the Fermi level may be quite different.", "r²SCAN can choose the wrong magnetic order in a metal."], "caution": "The crystal's structure or ground state is in some doubt; see the notes after the results.", "values": {"sites": {"Eu": {"isomer_shift_mm_per_s": -3.9, "quadrupole_coupling_mm_per_s": 16.35, "Vzz_1e21_V_per_m2": 13.0, "asymmetry": 0.32, "Vzz_axis": "along b"}}}, "structure": {"origin_choice": 2, "cell": {"a": 4.3, "b": 5.674, "c": 7.732}, "sites": [["Eu", "2a", 0.25, 0.25, 0.0763], ["Pa", "2b", 0.25, 0.75, 0.4179], ["Ir", "4e", 0.25, 0.0002, 0.7199]], "relaxed_in": "r²SCAN", "starting_structure": "a guess, made by putting other elements into another crystal's structure, and relaxing or resizing it with learned potentials"}, "ground_state": {"method": "r²SCAN", "program": "dft", "energy_above_hull_meV_per_atom": 0, "magnetic_order": "antiferromagnetic", "kind_of_order_is_decided_in_this_method": false}, "notes_on_the_results": {"notes": ["No hyperfine field is given, since in our tests at Eu and Gd its contact part was 3 to 8 times the whole measured field.", "The remaining notes are on the crystal's structure and ground state.", "The magnetic order is undecided, since the lowest states are too close to rank with confidence.", "Spin–orbit coupling takes the ground state's density of states at the Fermi level from 0.87 to 1.06 per eV per atom. So large a change may come from a sharp peak, and is then unreliable."]}, "run_times": {"this_property": ["r²SCAN single point with electric field gradients, 2 runs (16 atoms, spin-polarised): 94 s (252 k-points) and 3.0 min (480 k-points) on 16 vCPUs (Intel Xeon)."]}}